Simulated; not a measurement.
{"formula": "NbSi2", "space_group": "P6_222", "property": "plasma frequency and Fermi velocity", "method": {"name": "r²SCAN", "program": "The DFT code and BoltzTraP2 26.3.1", "known_error": "In our tests on 28 metals, its plasma frequencies missed the measured ones by 13% in the median and were mostly too high, most of all in the magnets Fe and FeSn, at 1.7 and 2.6 times the measured."}, "notes": ["BoltzTraP2 interpolated the bands from 144 irreducible k-points. The sums over the Fermi surface are at 300 K, without spin–orbit coupling. The plasma frequency is Drude's, unscreened. All electrons are taken to have one mean free path λ, which isn't calculated. Correlations that make electrons heavier are left out."], "values": {"plasma_frequency_eV": 3.44, "rms_fermi_velocity_1e5_m_per_s": 4.46, "resistivity_times_mean_free_path_1e-16_ohm_m2": 20.2, "lowest_plasma_frequency_eV": 3.1, "highest_plasma_frequency_eV": 4.02, "resistivity_times_mean_free_path_along_best_axis_1e-16_ohm_m2": 19.9, "resistivity_times_mean_free_path_along_worst_axis_1e-16_ohm_m2": 20.4}, "measured": ["Measured: plasma energy 2.3 eV (optical).", "Measured: plasma energy 2.3 eV (Drude fit to optical constants)."], "structure": {"cell": {"a": 4.796, "c": 6.579}, "sites": [["Nb", "3c", 0.5, 0, 0], ["Si", "6i", 0.1584, 0.3168, 0]], "relaxed_in": "r²SCAN", "starting_structure": "a measured one from the Crystallography Open Database"}, "ground_state": {"method": "r²SCAN", "program": "dft", "energy_above_hull_meV_per_atom": 0, "magnetic_order": "none"}, "notes_on_the_results": {"notes": ["The plasma frequency is 3.10 eV in the ab plane and 4.02 along c, with a root mean square of 3.44.", "The resistivity times λ is 20.4 × 10⁻¹⁶ Ω m² in the ab plane and 19.9 along c, with a harmonic mean of 20.2."]}, "run_times": {"this_property": ["r²SCAN single point with band energies, 2 runs (9 atoms, 384 k-points): 19 s (bands at 56 k-points) and 23 s (bands at 144 k-points) on 4 vCPUs (Intel Xeon).", "r²SCAN single point with band energies (9 atoms, 384 k-points, bands at 320 k-points): 12 s on 16 vCPUs (AMD EPYC).", "BoltzTraP2, band interpolation and Boltzmann transport, 2 runs (9 atoms, 3 bands): 7 s (56 irreducible k-points) and 7 s (144 irreducible k-points) on 4 vCPUs (AMD EPYC).", "Together these used 6.9 vCPU-minutes."]}}